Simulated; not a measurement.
{"formula": "C5H7N11O6", "space_group": "P-1", "property": "relaxed structure and formation energy", "method": {"name": "r²SCAN+rVV10", "program": "dft", "known_error": "On molecular and organic crystals with hydrogen in our tests, none with a Hubbard U, it put 14 formation energies 0.1 eV per atom below their measured enthalpies, and made volumes 5% too small, on average. Its competing phases and elements may have used any of our builds. Put on one zero, their energies agreed within 0.13 meV per atom in nine of ten, but about one magnetic run in fifty ended in another state."}, "notes": ["DFT took every step of the relaxation. No distortion of lower symmetry was looked for, except any that an order of spins or orbitals brings, so the crystal may be unstable against one.", "The hull is built from a list of measured and predicted phases of these elements, in the same method. Most of those were relaxed by a learned potential and then loosely by DFT, which in a few left the potential's cell as it was.", "The formation energy leaves out zero-point energy, which matters with so much hydrogen, and in our tests those of compounds rich in N–H bonds lay 0.06 to 0.19 eV per atom below their measured enthalpies.", "The cohesive energy is relative to free atoms, and not to free molecules.", "An organic compound can lie far above the hull and still keep, since its bonds change only over high barriers.", "The groups are judged by their atoms' distances, and leave out bonds to metals.", "A label such as C1 counts that element's sites, in the structure's order.", "The formation energy is relative to graphite, H₂ molecules, O₂ molecules and N₂ molecules.", "Our list of phases has no other structure of this formula, so none was compared."], "caution": "Some of these results are doubtful; see the notes after them.", "structure": {"cell": {"a": 6.704, "b": 7.138, "c": 11.8, "alpha": 92.89, "beta": 102.14, "gamma": 88.89}, "sites": [["C", "2i", 0.1595, 0.1488, 0.1087], ["C", "2i", 0.2356, 0.9705, 0.476], ["C", "2i", 0.2635, 0.8899, 0.3686], ["C", "2i", 0.2685, 0.9853, 0.2636], ["C", "2i", 0.2739, 0.6998, 0.3873], ["H", "2i", 0.108, 0.3075, 0.9691], ["H", "2i", 0.1093, 0.7468, 0.977], ["H", "2i", 0.1297, 0.8744, 0.7221], ["H", "2i", 0.1539, 0.0744, 0.8006], ["H", "2i", 0.2533, 0.5622, 0.5401], ["H", "2i", 0.2939, 0.581, 0.3306], ["H", "2i", 0.4578, 0.1645, 0.0784], ["O", "2i", 0.0699, 0.4925, 0.778], ["O", "2i", 0.1972, 0.2118, 0.6048], ["O", "2i", 0.2483, 0.277, 0.4356], ["O", "2i", 0.3325, 0.561, 0.1374], ["O", "2i", 0.353, 0.5586, 0.7282], ["O", "2i", 0.3904, 0.7432, 0.0075], ["N", "2i", 0.0416, 0.2337, 0.0222], ["N", "2i", 0.0963, 0.0655, 0.1957], ["N", "2i", 0.1083, 0.9388, 0.7979], ["N", "2i", 0.2254, 0.1655, 0.5083], ["N", "2i", 0.2275, 0.8444, 0.5535], ["N", "2i", 0.2513, 0.6826, 0.4974], ["N", "2i", 0.2562, 0.4803, 0.7887], ["N", "2i", 0.3602, 0.1184, 0.1272], ["N", "2i", 0.3412, 0.3631, 0.8774], ["N", "2i", 0.4296, 0.0161, 0.2227], ["N", "2i", 0.4529, 0.6422, 0.0929]], "relaxed_in": "r²SCAN+rVV10", "before_relaxation": {"source": "a measured one from the Crystallography Open Database", "space_group": "P-1", "cell": {"a": 6.843, "b": 7.191, "c": 12.012, "alpha": 90.11, "beta": 101.63, "gamma": 92.13}, "sites": [["C", "2i", 0.1526, 0.1525, 0.1046], ["C", "2i", 0.2346, 0.982, 0.473], ["C", "2i", 0.2534, 0.9033, 0.3694], ["C", "2i", 0.2585, 0.9967, 0.2617], ["C", "2i", 0.2625, 0.7158, 0.3924], ["H", "2i", 0.0888, 0.2835, 0.964], ["H", "2i", 0.0901, 0.7522, 0.9802], ["H", "2i", 0.1208, 0.8758, 0.7332], ["H", "2i", 0.1539, 0.0482, 0.7961], ["H", "2i", 0.2496, 0.5896, 0.5369], ["H", "2i", 0.2763, 0.6187, 0.3411], ["H", "2i", 0.4224, 0.1618, 0.0732], ["O", "2i", 0.0808, 0.4669, 0.7785], ["O", "2i", 0.2102, 0.2241, 0.5943], ["O", "2i", 0.2387, 0.2862, 0.4221], ["O", "2i", 0.3358, 0.5718, 0.1497], ["O", "2i", 0.3574, 0.5602, 0.7316], ["O", "2i", 0.3875, 0.7398, 0.009], ["N", "2i", 0.0377, 0.2373, 0.0201], ["N", "2i", 0.0916, 0.0718, 0.1941], ["N", "2i", 0.1099, 0.9317, 0.7968], ["N", "2i", 0.2269, 0.1777, 0.4992], ["N", "2i", 0.2302, 0.8594, 0.5545], ["N", "2i", 0.2478, 0.6977, 0.5025], ["N", "2i", 0.2642, 0.4689, 0.79], ["N", "2i", 0.3463, 0.1232, 0.1201], ["N", "2i", 0.3473, 0.3541, 0.879], ["N", "2i", 0.4153, 0.0256, 0.2178], ["N", "2i", 0.451, 0.6465, 0.0972]]}}, "values": {"formation_energy_eV_per_atom": -0.057, "energy_above_hull_meV_per_atom": 560, "cohesive_energy_eV_per_atom": 4.36, "band_gap_eV": 1.94, "gap_is_direct": false, "least_direct_gap_eV": 1.96, "density_g_per_cm3": 1.91, "volume_Å3_per_atom": 9.5, "magnetic_order": "none", "covalent_groups_of_non_metals_per_formula_unit": {"C5H7N8O2": 1, "N3O4": 1}, "dimensions_of_bonding": 0, "is_polar": false, "nearest_neighbours_Å": {"H–N": 1.01, "C–H": 1.08, "O–N": 1.22, "C–N": 1.3, "N–N": 1.33, "C–C": 1.38}, "neighbours": {"C1": "3 N (1 at 1.32, 1 at 1.33 and 1 at 1.36 Å)", "C2 and C4": "2 N at 1.30 to 1.43 Å and 1 C at 1.41 to 1.45 Å", "C3": "3 C (1 at 1.38, 1 at 1.41 and 1 at 1.45 Å)", "C5": "1 H at 1.08 Å, 1 N at 1.35 Å and 1 C at 1.38 Å (N–C–C 106°)", "H1 and H3": "1 N at 1.01 to 1.02 Å, facing 1 N at 2.13 to 2.22 Å (N–H···N 154 to 157°)", "H2": "1 N at 1.02 Å, facing 1 O at 1.84 Å (N–H···O 167°)", "H4": "1 N at 1.02 Å, facing 1 N at 2.47 Å (N–H···N 158°)", "H5": "1 N at 1.02 Å, facing 1 O at 2.18 Å (N–H···O 121°)", "H6": "1 C at 1.08 Å", "H7": "1 N at 1.03 Å, facing 1 O at 1.74 Å (N–H···O 175°)", "O1, O2, O3, O4, O5 and O6": "1 N at 1.22 to 1.26 Å", "N1": "2 H at 1.01 and 1.02 Å (120° apart) and 1 C at 1.32 Å", "N2": "2 C at 1.36 and 1.39 Å and 1 N at 1.39 Å", "N3": "2 H at 1.02 Å (108° apart) and 1 N at 1.39 Å", "N4": "2 O at 1.22 and 1.23 Å (124° apart) and 1 C at 1.43 Å", "N5 and N10": "1 C at 1.30 to 1.33 Å and 1 N at 1.33 to 1.37 Å (C–N–N 103 to 105°)", "N6 and N8": "1 H at 1.02 to 1.03 Å, 1 N at 1.33 to 1.37 Å and 1 C at 1.33 to 1.35 Å (N–N–C 112 to 114°)", "N7 and N11": "2 O at 1.22 to 1.26 Å and 1 N at 1.35 to 1.39 Å", "N9": "2 N at 1.35 and 1.39 Å (116° apart)"}, "lowest_mixture_of_other_formulas": [{"formula": "C3H3O3N3", "space_group": "C2/c", "share_of_atoms": 0.621, "formation_energy_eV_per_atom": -0.711, "structure_is_from": "the Materials Project"}, {"formula": "N2", "space_group": "P4_2/mnm", "share_of_atoms": 0.207, "formation_energy_eV_per_atom": -0.047, "structure_is_from": "the Materials Project"}, {"formula": "NH4HCO3", "space_group": "Pccn", "share_of_atoms": 0.172, "formation_energy_eV_per_atom": -0.965, "structure_is_from": "the Materials Project"}], "energy_above_that_mixture_meV_per_atom": 560}, "measured": ["Measured at 150 K: a = 6.843 Å, b = 7.191 Å, c = 12.012 Å, α = 90.11°, β = 101.63° and γ = 92.13° (Cai et al., Physical chemistry chemical physics : PCCP, 2025; COD 7249849). The relaxed volume is 4.7% smaller. In the measured cell, the relaxed fractional coordinates put every atom but H within 0.21 Å of its measured place, and every H within 0.34 Å. A measured place of H is often rough, above all where it was found with X-rays, which hardly see H and put it too near the atom that it is bonded to.", "Measured: volume 9.97 Å³/atom (150 K, diffraction)."], "notes_on_the_results": {"notes": ["The strongest bonds, judged by their lengths, form separate C₅H₇O₂N₈ and N₃O₄ groups, and the shortest contact between those is H–O at 1.74 Å. Between atoms other than H it is O–N at 2.76 Å.", "Started from a learned potential's guess instead, DFT ends with 48 of the 58 atoms over 0.15 Å from the places that are given, by up to 0.55 Å for H, in a cell that is strained by up to 11%. That is 6 meV lower for all 58 atoms together.", "The relaxed crystal is itself among the listed phases, and the Materials Project or the COD lists a sample in its space group.", "No moments survive from a start with parallel spins.", "The band gap is indirect, from the zone-boundary point k = (0.5, 0.5, 0) to the zone-boundary point k = (0, 0.5, 0). The least direct gap lies at the zone-boundary point k = (0, 0.5, 0). Here k is in the reciprocal axes of the conventional cell.", "In our tests on crystals of molecules, so narrow a gap in r²SCAN+rVV10 was typically 25 to 40% narrower than HSE06's, which may itself be too narrow."]}, "run_times": {"relaxation_and_ground_state": ["The learned potential PET-MAD, first guess at the structure, which DFT may not use (58 atoms): 59 s on 4 vCPUs (AMD EPYC).", "r²SCAN+rVV10 single point, 2 runs (58 atoms, 24 k-points, spin-polarised): 27 to 31 s each on 16 vCPUs (Intel Xeon).", "r²SCAN+rVV10 relaxation, 6 runs (58 atoms): from 25 s (12 k-points, 6 steps) to 84 s (24 k-points, 18 steps) on 16 vCPUs (Intel Xeon), summing to 5.3 min.", "r²SCAN+rVV10 single point with band energies, 2 runs (58 atoms, 24 k-points): 19 s (bands at 45 k-points) and 86 s (bands at 95 k-points) on 16 vCPUs (Intel Xeon).", "Together these used 2.2 vCPU-hours."]}}